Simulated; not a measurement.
{"formula": "Ca2Ir3O8", "space_group": "R-3m", "property": "a calculation that gave no result", "of": {"calculation": "the vibrations' shifts with pressure"}, "method": {"name": "the vibrations' shifts with pressure, for the crystal as relaxed in r²SCAN", "program": "dft"}, "notes": ["The remaining notes are on the crystal's structure and ground state.", "Without a U, r²SCAN can turn an insulating oxide or halide with moments into a metal.", "r²SCAN can give a metal moments that are too large, or that the real one lacks, and can choose the wrong order."], "caution": "The crystal's structure or ground state is in some doubt; see the notes after the results.", "structure": {"cell": {"a": 6.268, "c": 14.942}, "sites": [["Ca", "6c", 0, 0, 0.354], ["Ir", "9d", 0.5, 0, 0.5], ["O", "6c", 0, 0, 0.1054], ["O", "18h", 0.1488, 0.8512, 0.235]], "relaxed_in": "r²SCAN", "starting_structure": "a calculated one, made by putting other elements into a structure from the Materials Project or the Crystallography Open Database and relaxing it with the learned potential PET-OMat"}, "ground_state": {"method": "r²SCAN", "program": "dft", "energy_above_hull_meV_per_atom": 56, "magnetic_order": "ferromagnetic", "kind_of_order_is_decided_in_this_method": false}, "notes_on_the_results": {"notes": ["The force constants of the relaxed, squeezed and stretched cells couldn't all be had. The electrons, or their response, did not reach self-consistency.", "The remaining notes are on the crystal's structure and ground state.", "The magnetic order is undecided, since a rougher run with opposed spins, which are slight within the atomic spheres, ended near or below parallel spins and wasn't followed up.", "Spin–orbit coupling takes the ground state's density of states at the Fermi level from 0.23 to 0.43 per eV per atom."]}, "run_times": {"this_calculation": ["r²SCAN relaxation in a fixed cell, 5 runs (13 atoms, 8×8×8 k-mesh, spin-polarised): from 20 s (2 steps) to 28 s (4 steps) on 16 vCPUs (AMD EPYC), summing to 2.0 min.", "r²SCAN finite-difference Γ-point phonons with their ground state, 2 runs (13 atoms, 8×8×8 k-mesh, spin-polarised): 13 to 21 min each on 16 vCPUs (Intel Xeon).", "r²SCAN finite-difference Γ-point phonons with their ground state, with its SCF unconverged, 2 runs (13 atoms, 8×8×8 k-mesh, spin-polarised): 5.6 to 24 min each on 16 vCPUs.", "Together these used 17 vCPU-hours."]}}